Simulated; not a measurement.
{"material": "AlN with Zn on 8.33% of the cation sites and Hf on 8.33% of the cation sites, as a (0001) film at -1% biaxial strain", "wanted": "its permittivity, stiffness and piezoelectric constants", "series": ["AlN with 4 X on cation sites and 4 Hf on cation sites, in a cell of 48 formula units, as a film at -1% strain: the element X changes", "AlN with 4 Zn on cation sites and 4 X on cation sites, in a cell of 48 formula units, as a film at -1% strain: the element X changes", "AlN with 4 Zn on cation sites and 4 Hf on cation sites, in a cell of 48 formula units, as a film: the strain changes", "AlN with n Zn on cation sites and n Hf on cation sites, in a cell of 48 formula units, as a film at -1% strain: the number n changes"], "method": "Plane-wave PAW DFT in our DFT code, at 0 K, in a neutral periodic cell of 48 formula units, Al40Zn4Hf4N48, with a smooth cutoff centred at 570 eV (510 in HSE06). Structures were searched with the learned potential PET-MAD, and relaxed on the forces of r²SCAN+rVV10. The cations are in one fixed quasi-random arrangement. The film is a bulk cell with no surfaces, whose plane is held at this strain from the same composition's stress-free wurtzite phase (positive is tensile). Its height is free. Values in r²SCAN, PBEsol and LDA are each relaxed again in that functional, on its own lattice. Gaps are between the last filled and the first empty level on four k-points that include Γ, after a search for lower electronic states, and HSE06's are on the r²SCAN+rVV10 structures. Optical permittivities and Born charges are by perturbation theory, on k-points that our DFT code refines. The ions' harmonic response, the stiffness and the Berry phases are by finite differences on the k-point (¼, ¼, ¼).", "definitions": "Permittivities are relative and at fixed strain, stiffnesses are at fixed field, and piezoelectric constants are the proper ones. All are those of one domain, with no part from moving walls, hopping defects or a change of phase. Axis 3 is c, from a cation to the anion that it bonds along c, and the tensors are averaged about it. d33f = e33/C33 and e31f = e31 − e33·C13/C33 are a clamped film's, kt² = e33²/(e33² + ε₀·ε33·C33), and the sound speed is the longitudinal one at open circuit. Stiffnesses are the slopes of the stress in the strained state, and C13 is that of σ3. The effective polar frequency is that at which one vibration with all the Born charges' strength would give the ions' part of the permittivity. The shifts are means along axis 3, for a field or a strain along it, and linearity is tested only there. Coordinations are Hoppe's effective ones.", "known_errors": ["Mean errors of r²SCAN+rVV10 against measurements at room temperature, with marks that were set beforehand: undoped wurtzites' stiffness, 5% on 15 values (mark 10%); undoped wurtzites' piezoelectric constants, 17% on 6 values (mark 20%); undoped wurtzites' static permittivity, 8% on 5 values (mark 15%); AlScN's stiffness, 5% on 14 values (mark 10%) and 8% on 6 changes with doping (mark 50%); AlScN's piezoelectric constants e, 10% on 11 values (mark 20%) and 22% on 2 changes with doping (mark 50%); AlScN's piezoelectric constants d, 13% on 7 values (mark 30%); d33 in wurtzite alloys other than AlScN, 57% on 4 values (mark 30%), which misses; their gain in d33, 37% on 6 changes with doping (mark 50%); AlN alloys' coupling, 36% on 7 values (mark 30%) and 65% on 2 changes with doping (mark 50%), which misses; AlN alloys' sound speed, 6% on 5 values (mark 7%) and 20% on 3 changes with doping (mark 50%); AlN alloys' static permittivity, 19% on 8 values (mark 20%); wurtzites' optical permittivity, 12% on 11 values (mark 10%) and 37% on 5 changes with doping (mark 50%), which misses.", "For AlN and its alloys alone, the sizes were off by these amounts: static permittivity −35 to +15% (9 values); constants e −13 to +24% (14 values); constants d −22 to +28% (9 values); coupling −4 to +94% (7 values); stiffness −16 to +14% (19 values); optical permittivity −6 to −3% (3 values).", "Most alloys' measured values are films' or resonators', and laboratories differ by up to about half, so that error may not all be the method's. Strained films, GaN's piezoelectric constants and hosts other than AlN, GaN and ZnO weren't checked against measurements.", "Against denser k-meshes, in three alloys, the semilocal permittivities, stiffnesses and e33 moved by 0.2% at most, and the shears' e by under 2%.", "In 8 polar cells VASP, along our DFT code's patterns of shifts, differed on average by 12.6% in the ions' part of ε33, 1.2% in e33 and 0.3% in C33.", "In 12 nitride alloys, the standard deviation between two or three quasi-random arrangements was 0 to 8% in e33, 1 to 12% in d33f and 0 to 5% in ε33."], "phases": {"wurtzite": {"static_permittivity_33": {"r²SCAN+rVV10": 11.05, "r²SCAN": 11.13, "PBEsol": 11.86, "LDA": 11.53}, "static_permittivity_11": {"r²SCAN+rVV10": 8.41, "r²SCAN": 8.43, "PBEsol": 8.96, "LDA": 8.76}, "optical_permittivity_33": {"r²SCAN+rVV10": 4.89, "r²SCAN": 4.87, "PBEsol": 5.36, "LDA": 5.27}, "optical_permittivity_11": {"r²SCAN+rVV10": 4.6, "r²SCAN": 4.58, "PBEsol": 5.01, "LDA": 4.93}, "e33_C_per_m2": {"r²SCAN+rVV10": 1.57, "r²SCAN": 1.51, "PBEsol": 1.66, "LDA": 1.73}, "e31_C_per_m2": {"r²SCAN+rVV10": -0.72, "r²SCAN": -0.7, "PBEsol": -0.75, "LDA": -0.78}, "e15_C_per_m2": {"r²SCAN+rVV10": -0.39, "r²SCAN": -0.37, "PBEsol": -0.4, "LDA": -0.42}, "d33f_pm_per_V": {"r²SCAN+rVV10": 4.48, "r²SCAN": 4.33, "PBEsol": 5.13, "LDA": 5.11}, "e31f_C_per_m2": {"r²SCAN+rVV10": -1.26, "r²SCAN": -1.21, "PBEsol": -1.36, "LDA": -1.42}, "thickness_coupling_kt2_percent": {"r²SCAN+rVV10": 6.7, "r²SCAN": 6.2, "PBEsol": 7.5, "LDA": 8.0}, "C33_GPa": {"r²SCAN+rVV10": 350, "r²SCAN": 349, "PBEsol": 323, "LDA": 339}, "C11_GPa": {"r²SCAN+rVV10": 378, "r²SCAN": 377, "PBEsol": 352, "LDA": 369}, "C12_GPa": {"r²SCAN+rVV10": 157, "r²SCAN": 154, "PBEsol": 151, "LDA": 160}, "C13_GPa": {"r²SCAN+rVV10": 119, "r²SCAN": 116, "PBEsol": 118, "LDA": 125}, "C44_GPa": {"r²SCAN+rVV10": 102, "r²SCAN": 103, "PBEsol": 93, "LDA": 96}, "sound_speed_along_c_km_per_s": {"r²SCAN+rVV10": 9.22, "r²SCAN": 9.2, "PBEsol": 8.93, "LDA": 9.05}, "gap_eV": {"r²SCAN+rVV10": 2.93, "r²SCAN": 2.95, "PBEsol": 2.52, "LDA": 2.5, "HSE06": 3.74}, "lattice_constants_A": {"r²SCAN+rVV10": [3.13, 5.042], "r²SCAN": [3.134, 5.05], "PBEsol": [3.137, 5.049], "LDA": [3.112, 5.008]}, "what_explains_them_in_r²SCAN+rVV10": {"c_over_a": 1.611, "mean_u": 0.3819, "least_and_most_buckling_of_a_column_A": [0.37, 0.66], "volume_per_cation_site_A3": 21.39, "density_g_per_cm3": 4.411, "by_element": {"Al": {"coordination": 4.0, "bond_A": 1.885, "bader_charge_e": 2.5, "born_charge_11_33_e": [2.58, 2.72], "shift_against_N_pm_per_MV_per_cm": 0.23, "shift_against_N_pm_per_percent_of_strain": 0.88}, "Zn": {"coordination": 3.9, "bond_A": 2.024, "bader_charge_e": 1.09, "born_charge_11_33_e": [1.77, 1.97], "shift_against_N_pm_per_MV_per_cm": 0.31, "shift_against_N_pm_per_percent_of_strain": 0.96}, "Hf": {"coordination": 4.0, "bond_A": 2.028, "bader_charge_e": 2.32, "born_charge_11_33_e": [3.53, 4.14], "shift_against_N_pm_per_MV_per_cm": 0.42, "shift_against_N_pm_per_percent_of_strain": 2.11}, "N": {"coordination": 3.9, "bond_A": 1.902, "bader_charge_e": -2.37, "born_charge_11_33_e": [-2.59, -2.78]}}, "mean_stress_in_the_plane_GPa": -4.4, "effective_polar_frequency_11_33_per_cm": [649, 546], "ions'_part_of_the_permittivity_33": {"linear": 6.16, "between fields of ±1 MV/cm": 6.16}, "with_the_ions_clamped": {"e33_C_per_m2": -0.57, "C33_GPa": 461}, "ions'_part_of_e33_C_per_m2": {"linear": 2.14, "between strains of ±0.5%": 2.14}}}}, "changes": {"from": "AlN with Zn on 8.33% of the cation sites and Hf on 8.33% of the cation sites, as a (0001) film at 0% biaxial strain", "the wurtzite phase's static permittivity along c": {"r²SCAN+rVV10": -0.28, "r²SCAN": -0.28, "PBEsol": -0.34, "LDA": -0.32, "methods_agree_on_the_sign": "yes"}, "the wurtzite phase's e33, in C/m²": {"r²SCAN+rVV10": -0.19, "r²SCAN": -0.19, "PBEsol": -0.2, "LDA": -0.2, "methods_agree_on_the_sign": "yes"}, "the wurtzite phase's d33 with its plane clamped, in pm/V": {"r²SCAN+rVV10": -0.95, "r²SCAN": -0.92, "PBEsol": -1.11, "LDA": -1.1, "methods_agree_on_the_sign": "yes"}, "the wurtzite phase's thickness coupling kt², in %": {"r²SCAN+rVV10": -2.0, "r²SCAN": -1.9, "PBEsol": -2.2, "LDA": -2.3, "methods_agree_on_the_sign": "yes"}, "the wurtzite phase's C33, in GPa": {"r²SCAN+rVV10": 27, "r²SCAN": 26, "PBEsol": 26, "LDA": 28, "methods_agree_on_the_sign": "yes"}}, "r²SCAN+rVV10_structure_of_the_wurtzite_phase": {"cell_A": [[9.39, 0.0, 0.0], [0.0, 10.842, 0.0], [0.0, 0.0, 10.085]], "fractional_positions": {"Al": "0.9990 0.0000 0.9978; 0.1658 0.2467 0.9983; 0.0019 0.1614 0.2507; 0.1653 0.4079 0.2493; 0.9998 0.9991 0.5014; 0.1645 0.2442 0.5019; 0.0001 0.1653 0.7496; 0.1639 0.4125 0.7537; 0.0045 0.5024 0.9944; 0.1604 0.7554 0.9943; 0.0017 0.6726 0.2539; 0.1638 0.9254 0.2511; 0.9977 0.5008 0.5083; 0.1624 0.7584 0.5042; 0.0006 0.6680 0.7496; 0.1658 0.9195 0.7503; 0.3332 0.0006 0.9962; 0.5013 0.2470 0.9985; 0.3321 0.1666 0.2493; 0.5003 0.4030 0.2473; 0.5028 0.2424 0.5012; 0.3342 0.1648 0.7500; 0.3325 0.4926 0.9980; 0.4999 0.7558 0.9892; 0.4996 0.9296 0.2538; 0.5009 0.7590 0.5095; 0.4993 0.9204 0.7504; 0.8323 0.2447 0.9929; 0.6661 0.1595 0.2516; 0.6685 0.9986 0.5005; 0.8336 0.2451 0.5059; 0.6651 0.1649 0.7497; 0.8341 0.4155 0.7540; 0.6628 0.4987 0.9893; 0.8373 0.7535 0.9925; 0.8367 0.9230 0.2520; 0.6712 0.4978 0.5124; 0.8367 0.7527 0.5078; 0.6681 0.6687 0.7508; 0.8343 0.9184 0.7504", "Zn": "0.3321 0.0026 0.5031; 0.5016 0.4099 0.7541; 0.3312 0.6711 0.7576; 0.6672 0.9999 0.0000", "Hf": "0.3278 0.6699 0.2281; 0.3348 0.4972 0.5004; 0.8372 0.4127 0.2450; 0.6681 0.6740 0.2493", "N": "0.9994 0.0022 0.1874; 0.1624 0.2471 0.1879; 0.9978 0.1654 0.4394; 0.1520 0.4115 0.4369; 0.9992 0.0022 0.6887; 0.1653 0.2487 0.6903; 0.0003 0.1661 0.9382; 0.1652 0.4136 0.9422; 0.0135 0.5085 0.1861; 0.1508 0.7625 0.1850; 0.9991 0.6645 0.4416; 0.1554 0.9151 0.4343; 0.0000 0.4993 0.6949; 0.1562 0.7565 0.6890; 0.0005 0.6657 0.9380; 0.1651 0.9189 0.9402; 0.3312 0.0023 0.1889; 0.5030 0.2420 0.1893; 0.3323 0.1810 0.4335; 0.5176 0.4107 0.4358; 0.3311 0.0000 0.7013; 0.4998 0.2377 0.6846; 0.3325 0.1682 0.9412; 0.4982 0.4146 0.9542; 0.3332 0.4831 0.1965; 0.5020 0.7683 0.1806; 0.3335 0.6787 0.4370; 0.5098 0.9140 0.4373; 0.3225 0.4963 0.6949; 0.5085 0.7546 0.6929; 0.3299 0.6640 0.9749; 0.4905 0.9150 0.9353; 0.6697 0.9982 0.2014; 0.8342 0.2374 0.1850; 0.6710 0.1654 0.4400; 0.8349 0.4152 0.4477; 0.6693 0.9996 0.6889; 0.8344 0.2506 0.6925; 0.6662 0.1760 0.9343; 0.8359 0.4170 0.9482; 0.6565 0.4970 0.1830; 0.8450 0.7568 0.1852; 0.6677 0.6652 0.4511; 0.8352 0.9144 0.4412; 0.6774 0.5044 0.6953; 0.8347 0.7506 0.6931; 0.6676 0.6675 0.9445; 0.8439 0.9130 0.9351"}}, "run_times": ["one phase's search with PET-MAD, and its r²SCAN+rVV10 relaxations in our DFT code (96 atoms): 215 s on 4 vCPUs (AMD EPYC).", "one phase's search with PET-MAD, and its r²SCAN+rVV10 relaxations in our DFT code (96 atoms): 157 s on 8 vCPUs (AMD EPYC).", "one phase's r²SCAN+rVV10 relaxations in our DFT code as a clamped film, with starts and steps from PET-MAD (96 atoms): 345 s on 8 vCPUs (Intel Xeon).", "r²SCAN+rVV10 relaxations and responses to fields and strains, for 1 phase, in our DFT code (96 atoms): 1,852 s on 16 vCPUs (Intel Xeon).", "the phases relaxed again in r²SCAN, in our DFT code, with steps from PET-MAD (96 atoms): 163 s on 8 vCPUs (Intel Xeon).", "r²SCAN relaxations and responses to fields and strains, for 1 phase, in our DFT code (96 atoms): 541 s on 16 vCPUs (Intel Xeon).", "the phases relaxed again in PBEsol, in our DFT code, with steps from PET-MAD (96 atoms): 123 s on 8 vCPUs (Intel Xeon).", "PBEsol relaxations and responses to fields and strains, for 1 phase, in our DFT code (96 atoms): 447 s on 16 vCPUs (Intel Xeon).", "the phases relaxed again in LDA, in our DFT code, with steps from PET-MAD (96 atoms): 46 s on 8 vCPUs (AMD EPYC).", "LDA relaxations and responses to fields and strains, for 1 phase, in our DFT code (96 atoms): 249 s on 16 vCPUs (AMD EPYC).", "HSE06 single points in our DFT code, with a search for lower electronic states (96 atoms): 222 s on 16 vCPUs (Intel Xeon)."]}